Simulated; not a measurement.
{"formula": "C6H9ClN2O6P2", "space_group": "P-1", "property": "refractive index and optical absorption", "method": {"name": "r²SCAN+rVV10 by independent particles, moved to HSE06's gap, without excitons, local fields, phonons or spin–orbit coupling", "program": "dft", "known_error": "In our tests on 54 crystals with direct gaps over 1.2 eV, it missed the refractive index measured below the gap by 3% on average, while Abbe numbers were about a quarter too high, and absorption near the edge was often only half the measured."}, "notes": ["Local fields would lower the index and the absorption most for light polarised perpendicular to its chains.", "The onsets share the error of HSE06's gap. In our tests on 150 semiconductors to which it gave 1 to 4 eV, HSE06 missed the measured gap by 0.3 eV on average, and was up to about 1 eV too narrow in ionic ones.", "Coordinates of k are in the reciprocal axes of the conventional cell.", "The remaining notes are on the crystal's structure and ground state.", "The gap in r²SCAN+rVV10 is typically 20 to 30% too narrow, by our tests."], "caution": "Some of these results are doubtful; see the notes after them.", "values": {"refractive_index_at_long_wavelengths": 1.75, "electronic_permittivity": 3.05, "refractive_index_at_589_nm": 1.79, "refractive_index_at_589_nm_by_polarisation": {"at 29° from a": 1.58, "at 8° from b": 1.85, "at 49° from c": 1.94}, "birefringence_at_long_wavelengths": 0.298, "birefringence_at_589_nm": 0.362, "abbe_number": 18, "onset_of_direct_absorption_at_1_per_μm_eV": 3.47, "onset_above_band_gap_eV": 0.11, "onset_of_direct_absorption_at_10_per_μm_eV": 3.61, "direct_absorption_at_589_nm_per_μm": 0, "efficiency_of_an_ideal_solar_cell_0.5_μm_thick_by_direct_absorption_percent": 1.4}, "structure": {"cell": {"a": 7.573, "b": 8.508, "c": 8.99, "alpha": 110.61, "beta": 102.37, "gamma": 94.63}, "sites": [["C", "2i", 0.0546, 0.2838, 0.2515], ["C", "2i", 0.1962, 0.9753, 0.4501], ["C", "2i", 0.1935, 0.1284, 0.4228], ["C", "2i", 0.3175, 0.2711, 0.5433], ["C", "2i", 0.4139, 0.11, 0.7071], ["C", "2i", 0.427, 0.2613, 0.6831], ["H", "2i", 0.003, 0.0185, 0.2004], ["H", "2i", 0.0919, 0.3972, 0.366], ["H", "2i", 0.1852, 0.5099, 0.9547], ["H", "2i", 0.2331, 0.9842, 1.0153], ["H", "2i", 0.2867, 0.8639, 0.6173], ["H", "2i", 0.329, 0.3912, 0.5272], ["H", "2i", 0.4888, 0.0922, 0.8148], ["H", "2i", 0.5109, 0.3111, 0.2537], ["H", "2i", 0.4783, 0.628, 0.2261], ["P", "2i", 0.1858, 0.717, 0.8402], ["P", "2i", 0.2142, 0.309, 0.1299], ["O", "2i", 0.1693, 0.4516, 0.0755], ["O", "2i", 0.2057, 0.5456, 0.8561], ["O", "2i", 0.2082, 0.138, -0.0031], ["O", "2i", 0.2403, 0.8601, 0.0146], ["O", "2i", 0.2955, 0.7437, 0.7267], ["O", "2i", 0.4003, 0.3669, 0.2679], ["N", "2i", 0.0709, 0.1321, 0.2896], ["N", "2i", 0.3004, 0.9731, 0.5895], ["Cl", "2i", 0.0689, 0.7867, 0.3115]], "relaxed_in": "r²SCAN+rVV10", "starting_structure": "a measured one from the Crystallography Open Database"}, "ground_state": {"method": "r²SCAN+rVV10", "program": "dft", "energy_above_hull_meV_per_atom": 221, "magnetic_order": "none"}, "notes_on_the_results": {"notes": ["Every transition is moved up by 0.80 eV, which makes the least direct gap 3.38 eV, as in HSE06. The band gap in HSE06 is 3.36 eV, and without phonons nothing is absorbed between the two.", "The transition across r²SCAN+rVV10's least direct gap, at the zone-boundary point k = (0, 0.5, −0.5), is forbidden or nearly so: its Kane energy 2|p|²/m is under 0.01 eV. The first transition at that point whose mean Kane energy is 1 eV or more lies 1.51 eV higher.", "Some polarisation reaches 1 per μm at 3.43 eV, but from 4.14 to 4.74 eV none does, and only at 4.95 eV do they all. The first polarisation lies at 51° from b and the last at 25° from a, 64° apart. In between, the strongest absorption falls back to 0.00 per μm, at 4.30 eV.", "Up to 10 eV, the mean ε₂, smoothed by 0.1 eV, has peaks of 2.2 at 3.7 eV, 5.4 at 5.0 eV, 0.98 at 6.5 eV and 1.4 at 7.2 eV.", "A weaker band lies below the main absorption, and the onset at 1 per μm may be either's."]}, "run_times": {"this_property": ["HSE06 single point with band energies (52 atoms, 3×3×3 k-mesh, bands at 7 k-points): 70 s on 32 vCPUs (Intel Xeon).", "r²SCAN+rVV10 single point with independent-particle optics (52 atoms, 36 k-points, 222 bands, k·p interpolation between the k-points): 38 s on 16 vCPUs (AMD EPYC).", "r²SCAN+rVV10 single point with independent-particle optics (52 atoms, 36 k-points, 1 k-point for the optics, 73 empty bands): 47 s on 16 vCPUs (Intel Xeon).", "Together these used 60 vCPU-minutes."]}}